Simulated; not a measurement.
{"formula": "Ba2TeCl2", "space_group": "P-3m1", "property": "band gap", "method": {"name": "HSE06, without phonons or spin–orbit coupling, but for the values that name the coupling", "program": "dft", "known_error": "In our tests on 150 semiconductors to which it gave 1 to 4 eV, HSE06 missed the measured gap by 0.3 eV on average, and was up to about 1 eV too narrow in ionic ones."}, "notes": ["The change that spin–orbit coupling makes to the gap is from HSE06 made self-consistent with it.", "In our tests on 16 gaps under 4 eV, HSE06 with the coupling was 0.2 eV narrower than measured on average, and it can be 1 eV narrower in an ionic crystal."], "values": {"band_gap_eV": 3.73, "gap_type": "indirect", "valence_top_at": "A", "conduction_bottom_at": "M", "least_direct_gap_eV": 4.02, "least_direct_gap_at": "M", "band_gap_with_spin_orbit_eV": 3.48, "least_direct_gap_with_spin_orbit_eV": 3.83}, "structure": {"cell": {"a": 5.047, "c": 8.3}, "sites": [["Ba", "2d", "1/3", "2/3", 0.2409], ["Te", "1a", 0, 0, 0], ["Cl", "2d", "1/3", "2/3", 0.6252]], "relaxed_in": "r²SCAN+rVV10", "starting_structure": "a calculated one, made by putting other elements into a structure from the Materials Project or the Crystallography Open Database and relaxing it with the learned potential PET-OMat"}, "ground_state": {"method": "r²SCAN+rVV10", "program": "dft", "energy_above_hull_meV_per_atom": 18, "band_gap_eV": 3.22, "band_gap_with_spin_orbit_eV": 3.0, "magnetic_order": "none"}, "run_times": {"this_property": ["HSE06 single point with band energies, 2 runs (5 atoms, 36 k-points): 9 s (bands at 1 k-point) and 14 s (bands at 3 k-points) on 16 vCPUs.", "HSE06+SOC single point with band energies (5 atoms, 36 k-points, bands at 1 k-point): 26 s on 16 vCPUs (AMD EPYC).", "Together these used 13 vCPU-minutes."]}}